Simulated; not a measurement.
{"material": "amorphous Hf₀.₈Pr₀.₂O₁.₆₃N₀.₁₈ on AlGaAs₂", "family": "amorphous insulators on silicon, germanium and other cubic channels", "design": {"channel": "AlGaAs2", "host": "Hf", "guest": "Pr", "share": 0.2, "nitrogen": 0.1}, "what": "one cell of amorphous Hf₀.₈Pr₀.₂O₁.₆₃N₀.₁₈", "formula": "Hf28Pr7N7O56", "method": "Quenched from the melt with the learned potential PET-MAD, which also gave the vibrations, and relaxed with its cell in r²SCAN (our DFT code). The gap with vibrations is from one snapshot, so its difference from the gap at rest is noisy. A gap is at Γ. It passes over one filled level for every 20 anions, and up to as many empty ones that are spread over fewer than ten atoms. The optical permittivity is from r²SCAN in VASP.", "check_against_measurements": {"summary": "This method failed its check, against internal photoemission from one group on 12 channels and photoemission from seven groups on silicon. Between channels, a change in the insulator's conduction edge over the channel's valence edge was 0.68 eV off (root mean square), where 0.5 was allowed and predicting no change gives 0.70. A change of insulator was 0.69 eV off for electrons, against 0.64, and 0.87 for holes, against 0.92. Without silica, both were about twice as far off as predicting no change. Against internal photoemission, the conduction edges of insulators other than silica lay 0.5 eV too low on silicon, on average, and 0.5 eV too high on germanium. Barriers for holes were 0.7 eV too high on average, and Al₂O₃'s and HfO₂'s on silicon 0.9 to 2.3 eV too high. Nine of the alloy channels weren't compared, SiGe among them. The channel's gap, which the barrier for electrons subtracts, is unchecked, as are the density, the permittivity and the bonds.", "properties": {}}, "known_limit": "Where our DFT code holds a lanthanide's 4f shell in the core, it uses pslibrary's PAW files with an added f projector. That projector was set by agreement with VASP, so a repeat in VASP isn't wholly independent.", "caveats": ["The learned potential treated Pr as La. DFT has Pr with its 4f shell in the core, so the edges leave out any 4f levels.", "By our own rule, a cell is partly crystallised if its cations' strongest Bragg peak is over half a perfect crystal's. Glassy ones have 0.15 to 0.4 of it, and some lie between.", "The hybrid's gaps of these glasses can miss those of real films by about 2 eV either way. Silica's is 9.9 eV against a measured 8.9 (Afanas'ev and Stesmans, 2000)."], "quench_ps": 14.1, "partly_crystallised": false, "density_g_cm3": 8.559, "optical_permittivity_zz": 4.364, "gap_ev": {"r2scan": 3.819, "hse06": 4.714, "dielectric_dependent_pbe0": 5.286, "dielectric_dependent_pbe0_with_vibrations": 5.201}, "cations": {"Hf": {"anions_around": 6.071, "median_bond_angstrom": 2.113}, "Pr": {"anions_around": 7.0, "median_bond_angstrom": 2.486}}, "largest_force_left_ev_angstrom": 0.036, "structure_from_learned_potential": {"lattice_angstrom": [[11.112, 0.0, 0.0], [0.0, 11.112, 0.0], [0.0, 0.0, 11.112]], "sites_fractional": [["O", 0.4107, 0.8464, 0.3693], ["Pr", 0.0262, 0.8571, 0.5757], ["N", 0.0062, 0.1768, 0.172], ["O", 0.3345, 0.1177, 0.7486], ["Hf", 0.2513, 0.486, 0.5198], ["Pr", 0.5758, 0.9645, 0.1551], ["N", 0.4723, 0.429, 0.6181], ["Hf", 0.8942, 0.5267, 0.6894], ["O", 0.7366, 0.115, 0.2505], ["O", 0.4665, 0.789, 0.1361], ["Hf", 0.2303, 0.9697, 0.7898], ["O", 0.9675, 0.9794, 0.2815], ["O", 0.1441, 0.83, 0.4084], ["O", 0.5918, 0.6633, 0.3652], ["O", 0.9871, 0.6929, 0.7068], ["Hf", 0.6199, 0.3784, 0.7161], ["Hf", 0.6694, 0.2404, 0.3877], ["Hf", 0.6627, 0.4812, 0.2217], ["O", 0.3773, 0.5762, 0.4257], ["Hf", 0.489, 0.0951, 0.8559], ["O", 0.1995, 0.0755, 0.3724], ["O", 0.846, 0.0852, 0.7693], ["Pr", 0.1083, 0.3681, 0.1177], ["Hf", 0.0799, 0.6875, 0.2995], ["N", 0.514, 0.267, 0.7966], ["O", 0.5224, 0.2229, 0.2959], ["O", 0.229, 0.3549, 0.6762], ["O", 0.0603, 0.324, 0.3543], ["O", 0.3071, 0.3253, 0.4562], ["Pr", 0.02, 0.2123, 0.8056], ["O", 0.6157, 0.4198, 0.3917], ["O", 0.8979, 0.1137, 0.478], ["Hf", 0.1968, 0.4839, 0.8211], ["N", 0.7353, 0.836, 0.2846], ["N", 0.8048, 0.5866, 0.2911], ["N", 0.3202, 0.8583, 0.6801], ["O", 0.8136, 0.3319, 0.2978], ["O", 0.9849, 0.7686, 0.1568], ["O", 0.4339, 0.1826, 0.0098], ["Pr", 0.4807, 0.9282, 0.5547], ["Hf", 0.0039, 0.7241, 0.8844], ["Hf", 0.7811, 0.4487, 0.9532], ["Hf", 0.7674, 0.7091, 0.4339], ["O", 0.4132, 0.1289, 0.5107], ["O", 0.0875, 0.032, 0.7006], ["O", 0.7982, 0.3891, 0.776], ["Pr", 0.4568, 0.3927, 0.9898], ["O", 0.4888, 0.5305, 0.1745], ["Hf", 0.4347, 0.6787, 0.2768], ["Hf", 0.8272, 0.2271, 0.1284], ["O", 0.2449, 0.5931, 0.6684], ["O", 0.1231, 0.0971, 0.9614], ["O", 0.7261, 0.5876, 0.5764], ["O", 0.947, 0.7071, 0.4341], ["O", 0.9203, 0.4405, 0.5416], ["O", 0.2332, 0.3553, 0.9405], ["O", 0.9407, 0.8862, 0.9494], ["Hf", 0.7776, 0.9612, 0.8931], ["Hf", 0.3774, 0.2604, 0.6364], ["O", 0.3529, 0.9761, 0.9409], ["O", 0.7141, 0.8237, 0.0301], ["O", 0.0326, 0.5307, 0.2164], ["Hf", 0.3548, 0.1942, 0.3426], ["O", 0.6044, 0.0307, 0.7097], ["O", 0.8093, 0.8869, 0.527], ["O", 0.621, 0.0267, 0.9591], ["O", 0.2711, 0.2488, 0.1831], ["Hf", 0.8106, 0.7267, 0.1605], ["Pr", 0.303, 0.7508, 0.0089], ["O", 0.0262, 0.4372, 0.7717], ["O", 0.1843, 0.9441, 0.1315], ["O", 0.4936, 0.752, 0.8705], ["O", 0.6914, 0.2554, 0.5811], ["O", 0.3484, 0.5728, 0.8822], ["Hf", 0.6599, 0.7, 0.9019], ["O", 0.6168, 0.5076, 0.8613], ["Hf", 0.8054, 0.9815, 0.3638], ["O", 0.1583, 0.8211, 0.872], ["Hf", 0.282, 0.1026, 0.0669], ["O", 0.7147, 0.5948, 0.0654], ["O", 0.8494, 0.6093, 0.8807], ["O", 0.9198, 0.3351, 0.997], ["O", 0.1181, 0.5515, 0.4265], ["O", 0.5122, 0.7064, 0.6057], ["Hf", 0.0077, 0.9981, 0.0943], ["Hf", 0.5478, 0.5514, 0.5089], ["Hf", 0.748, 0.0873, 0.6161], ["Hf", 0.9421, 0.4592, 0.3686], ["O", 0.7421, 0.8151, 0.7959], ["Hf", 0.0348, 0.1502, 0.3516], ["O", 0.1119, 0.5972, 0.9482], ["O", 0.6555, 0.0582, 0.456], ["O", 0.3782, 0.0384, 0.2176], ["O", 0.8459, 0.0745, 0.0307], ["Hf", 0.2595, 0.9123, 0.2985], ["O", 0.2503, 0.7188, 0.227], ["Hf", 0.3875, 0.6963, 0.7285], ["N", 0.6851, 0.3542, 0.0828]]}, "structure_after_r2scan": {"lattice_angstrom": [[11.218, 0.233, -0.215], [0.233, 10.861, -0.115], [-0.215, -0.115, 11.122]], "sites_fractional": [["O", 0.3975, 0.8594, 0.3773], ["Pr", 0.0595, 0.8267, 0.591], ["N", 0.0203, 0.1793, 0.1586], ["O", 0.342, 0.0873, 0.7257], ["Hf", 0.265, 0.4893, 0.5145], ["Pr", 0.5842, 0.9784, 0.1673], ["N", 0.4754, 0.4264, 0.6149], ["Hf", 0.8881, 0.5193, 0.6921], ["O", 0.7524, 0.1087, 0.2328], ["O", 0.4774, 0.797, 0.1508], ["Hf", 0.2154, 0.9726, 0.7983], ["O", 0.9879, 0.9886, 0.2785], ["O", 0.1456, 0.841, 0.4051], ["O", 0.5861, 0.6996, 0.4015], ["O", 0.9855, 0.6764, 0.7173], ["Hf", 0.6143, 0.3644, 0.721], ["Hf", 0.6973, 0.2418, 0.3954], ["Hf", 0.6652, 0.4721, 0.2235], ["O", 0.3864, 0.5817, 0.4296], ["Hf", 0.4823, 0.0854, 0.8609], ["O", 0.2072, 0.0966, 0.3719], ["O", 0.8253, 0.0703, 0.762], ["Pr", 0.1009, 0.3893, 0.1167], ["Hf", 0.0908, 0.7012, 0.2933], ["N", 0.5042, 0.258, 0.7956], ["O", 0.5443, 0.2265, 0.295], ["O", 0.238, 0.3476, 0.6713], ["O", 0.0595, 0.3486, 0.3293], ["O", 0.3109, 0.3244, 0.4531], ["Pr", 0.9802, 0.2, 0.8216], ["O", 0.6282, 0.4251, 0.4014], ["O", 0.8878, 0.1555, 0.4396], ["Hf", 0.1929, 0.4554, 0.8218], ["N", 0.7517, 0.8392, 0.2831], ["N", 0.7854, 0.5903, 0.3029], ["N", 0.2799, 0.8399, 0.6794], ["O", 0.8152, 0.3426, 0.2859], ["O", 0.991, 0.7907, 0.1461], ["O", 0.4326, 0.1829, 0.0112], ["Pr", 0.4373, 0.9197, 0.575], ["Hf", 0.0082, 0.7094, 0.8949], ["Hf", 0.7757, 0.4495, 0.9524], ["Hf", 0.7668, 0.7222, 0.4365], ["O", 0.4256, 0.1235, 0.4982], ["O", 0.0724, 0.0225, 0.6995], ["O", 0.7955, 0.3791, 0.7761], ["Pr", 0.4618, 0.3926, 0.9938], ["O", 0.4933, 0.5333, 0.1842], ["Hf", 0.4405, 0.6905, 0.2877], ["Hf", 0.8313, 0.2286, 0.1232], ["O", 0.2304, 0.5829, 0.6713], ["O", 0.1216, 0.083, 0.9454], ["O", 0.7325, 0.5956, 0.5863], ["O", 0.9525, 0.6974, 0.4249], ["O", 0.9337, 0.4496, 0.5391], ["O", 0.2255, 0.3246, 0.9446], ["O", 0.9398, 0.8804, 0.9382], ["Hf", 0.7741, 0.9539, 0.8945], ["Hf", 0.3819, 0.2496, 0.6293], ["O", 0.3482, 0.9802, 0.9422], ["O", 0.7241, 0.8217, 0.0346], ["O", 0.9944, 0.5653, 0.2034], ["Hf", 0.3769, 0.2019, 0.3329], ["O", 0.5859, 0.011, 0.7057], ["O", 0.8301, 0.9, 0.5297], ["O", 0.6225, 0.0277, 0.9641], ["O", 0.2782, 0.2708, 0.1837], ["Hf", 0.8244, 0.7155, 0.1644], ["Pr", 0.3126, 0.7606, 0.0194], ["O", 0.0229, 0.4141, 0.7743], ["O", 0.1924, 0.9492, 0.1236], ["O", 0.4776, 0.7492, 0.8849], ["O", 0.6861, 0.2394, 0.5868], ["O", 0.3401, 0.5558, 0.8895], ["Hf", 0.65, 0.7017, 0.9088], ["O", 0.6113, 0.5063, 0.8599], ["Hf", 0.8308, 0.9868, 0.3601], ["O", 0.1582, 0.8094, 0.8776], ["Hf", 0.2747, 0.1247, 0.0614], ["O", 0.7145, 0.5903, 0.0717], ["O", 0.8474, 0.609, 0.8891], ["O", 0.9202, 0.344, 0.0012], ["O", 0.1373, 0.5572, 0.4038], ["O", 0.4954, 0.7017, 0.6329], ["Hf", 0.014, 0.9897, 0.0868], ["Hf", 0.5563, 0.5579, 0.5212], ["Hf", 0.7218, 0.0546, 0.6134], ["Hf", 0.9432, 0.4871, 0.3689], ["O", 0.7183, 0.8098, 0.7965], ["Hf", 0.0406, 0.1707, 0.3407], ["O", 0.1105, 0.5715, 0.9601], ["O", 0.6684, 0.054, 0.4357], ["O", 0.3782, 0.0478, 0.2133], ["O", 0.862, 0.0881, 0.004], ["Hf", 0.2532, 0.9331, 0.2983], ["O", 0.2571, 0.7182, 0.2236], ["Hf", 0.3671, 0.6835, 0.7416], ["N", 0.6823, 0.3478, 0.0707]]}, "run_times": ["r²SCAN and HSE06 on the channel's crystal in our DFT code (8 atoms): 41 s on 16 vCPUs (AMD EPYC).", "melt, quench and vibrations of the glass with PET-MAD, 6 runs (98 atoms): 1,016 to 1,277 s each on 4 vCPUs (Intel Xeon).", "r²SCAN relaxation of the glass in our DFT code, 6 runs (98 atoms): 283 to 910 s each on 16 vCPUs (AMD EPYC, Intel Xeon).", "levels of the glass in our DFT code, once with HSE06 and twice with dielectric-dependent PBE0, 6 runs (98 atoms): 601 to 1,090 s each on 16 vCPUs (Intel Xeon).", "melt and quench of the insulator on the channel with PET-MAD, 10 runs (226 atoms): 621 to 1,468 s each on 16 vCPUs (AMD EPYC, Intel Xeon).", "r²SCAN relaxation of the stack in our DFT code, 10 runs (226 atoms): 269 to 1,190 s each on 16 vCPUs (AMD EPYC, Intel Xeon)."]}